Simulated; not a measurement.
{"formula": "WOCl4", "space_group": "I4", "property": "a first look at the phonon spectrum and its stability", "method": {"name": "harmonic phonons in a learned potential, starting from the crystal as relaxed in r²SCAN+rVV10", "program": "the learned potential PET-OMAD", "settings": {"potential": "PET-OMAD"}, "run_in": "PET-OMAD", "by_quantity": ["highest phonon at Γ without LO–TO splitting: PET-OMAD, harmonic, on a structure that the potential relaxed and DFT didn't"], "in_general": "The potential, and not DFT, relaxes the crystal. Force constants come from moving each atom in a supercell. A potential has no electric fields or spins, so the LO–TO splitting is missing. In PET-MAD, 14 of 217 non-magnetic crystals known at room temperature have imaginary modes, and nine in ten of the stable ones' entropies lie within 8% of measured ones (CRC Handbook; Robie and Hemingway, 1995). The potential gives the forces, and no DFT is run. Our own scripts relax the crystal, and find the force constants and frequencies at the calculated wavevectors. phonopy interpolates, and the scripts sum over its modes.", "caveats": ["The potential has no electric fields, so a polar insulator's LO–TO splitting is missing, and the top of its spectrum may be too low. PET-OMAD learned no dispersion forces, so the low modes that move whole layers, chains or molecules are unsure."]}, "notes": ["Dispersion: every mode's frequency in cm⁻¹ along three lines from Γ, in the reciprocal axes of the conventional cell, up to the wave that doubles the primitive cell. A point with * is interpolated."], "caution": "Some of these results are doubtful; see the notes after them.", "structure": {"cell": {"a": 8.429, "c": 3.901}, "sites": [["W", "2a", 0, 0, 0], ["O", "2a", 0, 0, 0.4438], ["Cl", "8c", 0.0705, 0.7396, 0.9256]], "relaxed_in": "r²SCAN+rVV10", "starting_structure": "a measured one from the Crystallography Open Database"}, "values": {"has_no_imaginary_phonon_by_a_learned_potential": null, "lowest_optical_phonon_at_Γ_(negative_if_imaginary)_by_a_learned_potential_in_cm⁻¹": 45, "highest_phonon_at_Γ_without_the_LO_shift_by_a_learned_potential_in_cm⁻¹": 776, "lowest_phonon_among_the_waves_that_double_the_cell_(negative_if_imaginary)_by_a_learned_potential_in_cm⁻¹": 11, "most_imaginary_phonon_(negative_or_0_if_there_is_none)_by_a_learned_potential_in_cm⁻¹": null, "top_of_the_phonon_spectrum_by_a_learned_potential_in_cm⁻¹": 973, "mean_phonon_frequency_by_a_learned_potential_in_cm⁻¹": null, "ratio_of_the_lowest_phonon_gap's_upper_edge_to_its_lower_(1_if_there_is_no_gap)_by_a_learned_potential": null, "zero-point_energy_by_a_learned_potential_in_meV_per_atom": null, "vibrational_entropy_at_298_K_by_a_learned_potential_in_J/(K·mol_of_atoms)": null, "harmonic_heat_capacity_at_298_K_by_a_learned_potential_in_J/(K·mol_of_atoms)": null}, "notes_on_the_results": {"notes": ["Harmonic phonons in the learned potential PET-OMAD, which learned PBEsol, from moving each atom in a supercell at least 17 Å across. The potential itself relaxed the crystal, to 25.35 Å³ per atom (10% more than in r²SCAN+rVV10), and every value here is for that structure, which DFT didn't relax. The potential has no electric fields, so a polar insulator's LO–TO splitting is missing, and the top of its spectrum may be too low. PET-OMAD learned no dispersion forces, so the low modes that move whole layers, chains or molecules are unsure.", "Structure as PET-OMAD, and not DFT, relaxed it: {\"group\": \"I4\", \"cell\": {\"a\": 8.849, \"c\": 3.885}, \"sites\": [[\"W\", \"2a\", 0, 0, 0], [\"O\", \"2a\", 0, 0, 0.4519], [\"Cl\", \"8c\", 0.0669, 0.7519, 0.9315]]} Neighbours: W has 2 O at 1.76 and 2.13 Å and 4 Cl at 2.29 Å [WO₂Cl₄ octahedron, uneven bonds, angles 83 to 97°]. O has 2 W at 1.76 and 2.13 Å (180° apart). Cl has 1 W at 2.29 Å. The shortest W–W distance is 3.88 Å.", "Stability: not settled. Although no mode is imaginary at the wavevectors that were calculated, the interpolation makes 0.5% of the modes between them imaginary, down to 17i cm⁻¹.", "At Γ the optical modes are at 45, 91, 121 (×2), 134 (×2), 151, 201, 325, 331 (×2), 362 (×2), 389 and 776 cm⁻¹. The whole spectrum's top is 973 cm⁻¹.", "On the zone's boundary, where a wave doubles the cell, the lowest mode at each point is 11 cm⁻¹ at q = (1/2, 1/2, 0), 15 cm⁻¹ at q = (0, 0, 1) ≡ (1, 0, 0) and 42 cm⁻¹ at q = (1/2, 0, 1/2). The softest has 54% of its kinetic energy on W and 41% on Cl, and moves the atoms mostly along c. Here q is in the reciprocal axes of the conventional cell. After ≡ comes the shortest equivalent wavevector.", "The following don't count as values, since they need every mode to be real, which is in doubt. With every imaginary mode, which is 0.5% of all, taken as a real one of the same size, the sums over the zone give a mean frequency of 229 cm⁻¹, a zero-point energy of 42.6 meV per atom, and at 298 K an entropy of 34.8 and a heat capacity of 21.8 J/(K·mol of atoms). The lowest gap in the spectrum runs from 122 to 134 cm⁻¹.", "Along (ζ, 0, 0), ζ = 0: 0 (×3), 45, 91, 121 (×2), 134 (×2), 151, 201, 325, 331 (×2), 362 (×2), 389, 776; ζ = 1/4*: 13i, 10i, 7i, 43, 91, 121, 121, 135, 135, 152, 200, 324, 332, 333, 364, 366, 390, 776; ζ = 1/2*: 16i, 7i, 8, 40, 90, 122, 122, 136, 137, 153, 199, 324, 334, 337, 369, 376, 390, 776; ζ = 3/4*: 3, 19, 24, 36, 90, 122 (×2), 137, 138, 153, 198, 328, 336, 338, 376, 381, 388, 777; ζ = 1: 15, 30 (×2), 31, 90, 122 (×2), 138 (×2), 152, 198, 332, 337 (×2), 380 (×2), 388, 777.", "Along (ζ, ζ, 0), ζ = 0: as above; ζ = 1/8*: 12i, 8i, 6, 44, 91, 121, 121, 134, 135, 152, 200, 325, 330, 333, 361, 366, 389, 776; ζ = 1/4*: 14i, 10i, 13, 42, 91, 121, 122, 134, 137, 152, 200, 325, 329, 337, 360, 375, 391, 776; ζ = 3/8*: 1, 9, 21, 40, 91, 121, 122, 134, 138, 152, 199, 325, 327, 339, 359, 384, 393, 776; ζ = 1/2: 11, 14, 26, 39, 91, 121, 122, 134, 139, 152, 199, 325, 327, 339, 358, 387, 395, 776.", "Along (0, 0, ζ), ζ = 0: as above; ζ = 1/4*: 25 (×2), 44, 92, 92, 93, 97, 149, 149, 185, 200, 321, 329, 329, 358, 358, 384, 929; ζ = 1/2*: 42, 45, 45, 64, 65, 91, 118, 152, 152, 200, 215, 320, 332, 333, 351, 351, 382, 972; ζ = 3/4*: 28, 30, 36, 91, 95, 96, 96, 150 (×2), 180, 198, 328, 332, 332, 369, 369, 382, 916; ζ = 1: 15, 30 (×2), 31, 90, 122 (×2), 138 (×2), 152, 198, 332, 337 (×2), 380 (×2), 388, 777."], "on_the_method": {"caveats": ["Stability: not settled.", "The following don't count as values, since they need every mode to be real, which is in doubt. With every imaginary mode, which is 0.5% of all, taken as a real one of the same size, the sums over the zone give a mean frequency of 229 cm⁻¹, a zero-point energy of 42.6 meV per atom, and at 298 K an entropy of 34.8 and a heat capacity of 21.8 J/(K·mol of atoms)."]}}, "run_times": {"this_calculation": ["The learned potential PET-OMAD, relaxation, and finite-displacement phonons in a supercell (144 atoms, 36 displacements): 23 s on 4 vCPUs (AMD EPYC).", "phonopy, phonon spectrum and thermal properties from given force constants (6 atoms): 2 s on 4 vCPUs (AMD EPYC).", "phonopy, phonon dispersion from given force constants (6 atoms): 1 s on 4 vCPUs (AMD EPYC).", "Together these used 1.7 vCPU-minutes."]}}